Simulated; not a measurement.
{"series": "O K edges: oxygen vacancies in amorphous In–Zn oxides", "what_changes": "Zn's share of the cations, and the rate of cooling where the members' names differ in it", "about": "These values are gathered from the members' own records, and the series may have further members that aren't given here. A pair of members is compared in the methods that have both. The methods disagree on it if two put it in opposite orders, each by more than any stated margin, and it's otherwise too close to tell if one is within that margin. Signs are counted likewise. A percentage is null where the mean size is within the margin. Agreement between methods doesn't show that they're right.", "quantities": [{"quantity": "the mean over a film of the change from the perfect film in the edge of the most changed O within 4 Å at charge +2, in eV", "methods_and_checks": ["Plane-wave PAW DFT in VASP 6.6.1, with the potentials In_d, Ga_d_GW, Zn, O and H, at 450 eV, in a periodic amorphous cell of about 72 metal atoms, made self-consistent at the one k-point (¼, ¼, ¼). Each run begins with a rough one in PBEsol, which in a charged cell gives a BRMIX warning, as it starts from neutral atoms. Every run is a single point at a structure that r²SCAN relaxed in our DFT code, in a cell that a learned potential had quenched. A defect's structure is a minimum from a search about one site. It needn't be the lowest there, nor its charge the stable one. The cell has one defect for about 100 O, and a uniform background cancels any charge. Its O are matched to the perfect film's by the least movement, which also names any vacant site, and a distance from the defect is from the nearest of that site and its H. The O K edge is the absorption of X-rays by one O's 1s electron, in the dipole approximation, as the mean of three polarisations. The cell is made self-consistent, without spin, with a whole 1s electron or half of one taken from that O and from the cell, in the meta-GGA r²SCAN or LAK. With that density held, the empty levels are found at four special k-points. A line's energy is its level, plus the cost in total energy of the whole hole in the same functional, plus one constant for each method, which puts crystalline ZnO's highest peak at 537.6 eV, the median of seven published spectra, which span 1.1 eV. Lines are Gaussians, 1 eV wide at half height, and there are no vibrations or excitations of a second electron. Everything is for 528 to 548 eV. The edge is where the cross-section first reaches 0.25 Mb, the mean energy is weighted by it, and a peak is a maximum that stands out by 3% of the highest. An initial-state shift is the depth of r²SCAN's 1s level with no hole, less the mean in the perfect cell. For that, the levels of the half of the atoms that lie furthest from the defect are aligned with the perfect cell's. The O is the hydroxyl's, or at a vacancy the one within 4 Å whose level the vacancy changes most, up or down. It's compared with the O at the same site of the perfect film. A film's spectrum would be the mean over all its O. In, Ga and Zn count as bonded to O within 2.65, 2.35 and 2.5 Å, and to H within 2.45, 2.2 and 2.25, and H to O within 1.3. At three sites in r²SCAN with a whole hole, a 3×3×3 mesh in place of the four k-points changed the cross-section by 1% on average, and moved the edge and peaks by at most 0.1 eV, though a faint peak can come or go. No larger cell was tried, and no second code has repeated a spectrum. Six measured peaks of crystalline β-Ga₂O₃, In₂O₃ and Mg(OH)₂ were compared with our nearest ones. On the scale that we had fixed beforehand, from the highest peaks of ZnO and MgO, r²SCAN's with a whole hole were 1.0 eV off on average, or 30% of the peaks' spacing, which misses our bar of 15%. That matched different peaks of MgO, so after seeing the spectra we set the scale here on ZnO alone. On it the miss is 0.5 eV (15%) with a whole hole in either functional, which is no fresh test. Half a hole does as well on the oxides, but gives no separate first peak in the hydroxide. The heights weren't checked, and we found no measured spectrum of a film like these or of a defect. Sites with no such form, which can be most of them, give no value. Two sites that lead to one form count once, and a quantity is over those that have it in all its methods. The methods share their atoms, so they can agree on a difference that is only the sample's scatter."], "members": [{"member": "In:Ga:Zn = 1:0:0, cooled at 30 K/ps", "note": "Over 29 values, with a standard error of about 0.05. In 10, the form leaves a lasting rearrangement of the film. In 1, the form relaxes to another structure in HSE06. In 2, the form lies over another that a wider search found at its site.", "r²SCAN, whole hole": -0.19, "r²SCAN, half a hole": -0.21, "LAK, whole hole": -0.23}, {"member": "In:Ga:Zn = 5:0:1, cooled at 30 K/ps", "note": "Over 34 values, with a standard error of about 0.07. In 8, the form lies over another that a wider search found at its site. In 7, the form leaves a lasting rearrangement of the film. In 1, the form relaxes to another structure in HSE06.", "r²SCAN, whole hole": -0.22, "r²SCAN, half a hole": -0.26, "LAK, whole hole": -0.27}, {"member": "In:Ga:Zn = 2:0:1, cooled at 30 K/ps", "note": "Over 35 values, with a standard error of about 0.06. In 11, the form lies over another that a wider search found at its site. In 13, the form leaves a lasting rearrangement of the film. In 1, the form relaxes to another structure in HSE06.", "r²SCAN, whole hole": -0.22, "r²SCAN, half a hole": -0.25, "LAK, whole hole": -0.26}, {"member": "In:Ga:Zn = 1:0:1, cooled at 10 K/ps", "note": "Over 32 values, with a standard error of about 0.07. In 11, the form leaves a lasting rearrangement of the film. In 6, the form lies over another that a wider search found at its site. In 3, the form relaxes to another structure in HSE06.", "r²SCAN, whole hole": -0.19, "r²SCAN, half a hole": -0.19, "LAK, whole hole": -0.24}, {"member": "In:Ga:Zn = 1:0:2, cooled at 10 K/ps", "note": "Over 31 values, with a standard error of about 0.06. In 13, the form leaves a lasting rearrangement of the film. In 1, the form relaxes to another structure in HSE06. In 5, the form lies over another that a wider search found at its site.", "r²SCAN, whole hole": -0.19, "r²SCAN, half a hole": -0.22, "LAK, whole hole": -0.24}, {"member": "In:Ga:Zn = 1:0:3, cooled at 30 K/ps", "note": "Over 34 values, with a standard error of about 0.06. In 11, the form leaves a lasting rearrangement of the film. In 8, the form lies over another that a wider search found at its site.", "r²SCAN, whole hole": -0.16, "r²SCAN, half a hole": -0.18, "LAK, whole hole": -0.21}, {"member": "In:Ga:Zn = 1:0:5, cooled at 30 K/ps", "note": "Over 25 values, with a standard error of about 0.09. In 9, the form leaves a lasting rearrangement of the film. In 2, the form lies over another that a wider search found at its site. In 1, the form relaxes to another structure in HSE06.", "r²SCAN, whole hole": -0.13, "r²SCAN, half a hole": -0.2, "LAK, whole hole": -0.16}], "agreement": {"margin": 0.13, "all methods": {"on_each_member's_sign": {"agree": 6, "disagree": 0, "too_close_to_tell": 1}, "on_each_pair's_order": {"agree": 0, "disagree": 0, "too_close_to_tell": 21}}, "r²SCAN, half a hole against r²SCAN, whole hole": {"on_each_member's_sign": {"agree": 6, "disagree": 0, "too_close_to_tell": 1}, "on_each_pair's_order": {"agree": 0, "disagree": 0, "too_close_to_tell": 21}, "mean_difference": -0.03, "mean_absolute_difference_as_percent_of_the_mean_size": 16.2, "mean_absolute_difference_in_changes_between_members_as_percent_of_their_mean_size": null}, "LAK, whole hole against r²SCAN, whole hole": {"on_each_member's_sign": {"agree": 6, "disagree": 0, "too_close_to_tell": 1}, "on_each_pair's_order": {"agree": 0, "disagree": 0, "too_close_to_tell": 21}, "mean_difference": -0.0443, "mean_absolute_difference_as_percent_of_the_mean_size": 23.8, "mean_absolute_difference_in_changes_between_members_as_percent_of_their_mean_size": null}}}, {"quantity": "the mean over a film of the change from the perfect film in the edge of the most changed O within 4 Å at charge 0, in eV", "methods_and_checks": ["Plane-wave PAW DFT in VASP 6.6.1, with the potentials In_d, Ga_d_GW, Zn, O and H, at 450 eV, in a periodic amorphous cell of about 72 metal atoms, made self-consistent at the one k-point (¼, ¼, ¼). Each run begins with a rough one in PBEsol, which in a charged cell gives a BRMIX warning, as it starts from neutral atoms. Every run is a single point at a structure that r²SCAN relaxed in our DFT code, in a cell that a learned potential had quenched. A defect's structure is a minimum from a search about one site. It needn't be the lowest there, nor its charge the stable one. The cell has one defect for about 100 O, and a uniform background cancels any charge. Its O are matched to the perfect film's by the least movement, which also names any vacant site, and a distance from the defect is from the nearest of that site and its H. The O K edge is the absorption of X-rays by one O's 1s electron, in the dipole approximation, as the mean of three polarisations. The cell is made self-consistent, without spin, with a whole 1s electron or half of one taken from that O and from the cell, in the meta-GGA r²SCAN or LAK. With that density held, the empty levels are found at four special k-points. A line's energy is its level, plus the cost in total energy of the whole hole in the same functional, plus one constant for each method, which puts crystalline ZnO's highest peak at 537.6 eV, the median of seven published spectra, which span 1.1 eV. Lines are Gaussians, 1 eV wide at half height, and there are no vibrations or excitations of a second electron. Everything is for 528 to 548 eV. The edge is where the cross-section first reaches 0.25 Mb, the mean energy is weighted by it, and a peak is a maximum that stands out by 3% of the highest. An initial-state shift is the depth of r²SCAN's 1s level with no hole, less the mean in the perfect cell. For that, the levels of the half of the atoms that lie furthest from the defect are aligned with the perfect cell's. The O is the hydroxyl's, or at a vacancy the one within 4 Å whose level the vacancy changes most, up or down. It's compared with the O at the same site of the perfect film. A film's spectrum would be the mean over all its O. In, Ga and Zn count as bonded to O within 2.65, 2.35 and 2.5 Å, and to H within 2.45, 2.2 and 2.25, and H to O within 1.3. At three sites in r²SCAN with a whole hole, a 3×3×3 mesh in place of the four k-points changed the cross-section by 1% on average, and moved the edge and peaks by at most 0.1 eV, though a faint peak can come or go. No larger cell was tried, and no second code has repeated a spectrum. Six measured peaks of crystalline β-Ga₂O₃, In₂O₃ and Mg(OH)₂ were compared with our nearest ones. On the scale that we had fixed beforehand, from the highest peaks of ZnO and MgO, r²SCAN's with a whole hole were 1.0 eV off on average, or 30% of the peaks' spacing, which misses our bar of 15%. That matched different peaks of MgO, so after seeing the spectra we set the scale here on ZnO alone. On it the miss is 0.5 eV (15%) with a whole hole in either functional, which is no fresh test. Half a hole does as well on the oxides, but gives no separate first peak in the hydroxide. The heights weren't checked, and we found no measured spectrum of a film like these or of a defect. Sites with no such form, which can be most of them, give no value. Two sites that lead to one form count once, and a quantity is over those that have it in all its methods. The methods share their atoms, so they can agree on a difference that is only the sample's scatter."], "members": [{"member": "In:Ga:Zn = 1:0:0, cooled at 30 K/ps", "note": "Over 21 values, with a standard error of about 0.07. In 15, the form is shallow in r²SCAN, and may ionise in a larger cell. In 5, the form relaxes to another structure in HSE06. In 4, the form leaves a lasting rearrangement of the film.", "r²SCAN, whole hole": -0.29, "r²SCAN, half a hole": -0.4, "LAK, whole hole": -0.31}, {"member": "In:Ga:Zn = 5:0:1, cooled at 30 K/ps", "note": "Over 21 values, with a standard error of about 0.04. In 2, the form relaxes to another structure in HSE06. In 12, the form is shallow in r²SCAN, and may ionise in a larger cell. In 2, the form leaves a lasting rearrangement of the film.", "r²SCAN, whole hole": -0.24, "r²SCAN, half a hole": -0.35, "LAK, whole hole": -0.26}, {"member": "In:Ga:Zn = 2:0:1, cooled at 30 K/ps", "note": "Over 23 values, with a standard error of about 0.08. In 9, the form is shallow in r²SCAN, and may ionise in a larger cell. In 7, the form leaves a lasting rearrangement of the film. In 2, the form relaxes to another structure in HSE06.", "r²SCAN, whole hole": -0.3, "r²SCAN, half a hole": -0.39, "LAK, whole hole": -0.31}, {"member": "In:Ga:Zn = 1:0:1, cooled at 10 K/ps", "note": "Over 25 values, with a standard error of about 0.05. In 6, the form is shallow in r²SCAN, and may ionise in a larger cell. In 2, the form leaves a lasting rearrangement of the film. In 1, the form relaxes to another structure in HSE06.", "r²SCAN, whole hole": -0.21, "r²SCAN, half a hole": -0.3, "LAK, whole hole": -0.21}, {"member": "In:Ga:Zn = 1:0:2, cooled at 10 K/ps", "note": "Over 26 values, with a standard error of about 0.05. In 8, the form is shallow in r²SCAN, and may ionise in a larger cell. In 5, the form leaves a lasting rearrangement of the film. In 2, the form relaxes to another structure in HSE06. In 1, the form lies over another that a wider search found at its site.", "r²SCAN, whole hole": -0.27, "r²SCAN, half a hole": -0.38, "LAK, whole hole": -0.28}, {"member": "In:Ga:Zn = 1:0:3, cooled at 30 K/ps", "note": "Over 27 values, with a standard error of about 0.05. In 15, the form is shallow in r²SCAN, and may ionise in a larger cell. In 1, the form relaxes to another structure in HSE06. In 7, the form leaves a lasting rearrangement of the film.", "r²SCAN, whole hole": -0.24, "r²SCAN, half a hole": -0.32, "LAK, whole hole": -0.24}, {"member": "In:Ga:Zn = 1:0:5, cooled at 30 K/ps", "note": "Over 24 values, with a standard error of about 0.07. In 10, the form is shallow in r²SCAN, and may ionise in a larger cell. In 3, the form leaves a lasting rearrangement of the film.", "r²SCAN, whole hole": -0.24, "r²SCAN, half a hole": -0.34, "LAK, whole hole": -0.26}], "agreement": {"margin": 0.12, "all methods": {"on_each_member's_sign": {"agree": 7, "disagree": 0}, "on_each_pair's_order": {"agree": 0, "disagree": 0, "too_close_to_tell": 21}}, "r²SCAN, half a hole against r²SCAN, whole hole": {"on_each_member's_sign": {"agree": 7, "disagree": 0}, "on_each_pair's_order": {"agree": 0, "disagree": 0, "too_close_to_tell": 21}, "mean_difference": -0.0986, "mean_absolute_difference_as_percent_of_the_mean_size": 38.5, "mean_absolute_difference_in_changes_between_members_as_percent_of_their_mean_size": null}, "LAK, whole hole against r²SCAN, whole hole": {"on_each_member's_sign": {"agree": 7, "disagree": 0}, "on_each_pair's_order": {"agree": 0, "disagree": 0, "too_close_to_tell": 21}, "mean_difference": -0.0114, "mean_absolute_difference_as_percent_of_the_mean_size": 4.5, "mean_absolute_difference_in_changes_between_members_as_percent_of_their_mean_size": null}}}, {"quantity": "the mean over a film of the change from the perfect film in the mean energy of the most changed O within 4 Å at charge +2, in eV", "methods_and_checks": ["Plane-wave PAW DFT in VASP 6.6.1, with the potentials In_d, Ga_d_GW, Zn, O and H, at 450 eV, in a periodic amorphous cell of about 72 metal atoms, made self-consistent at the one k-point (¼, ¼, ¼). Each run begins with a rough one in PBEsol, which in a charged cell gives a BRMIX warning, as it starts from neutral atoms. Every run is a single point at a structure that r²SCAN relaxed in our DFT code, in a cell that a learned potential had quenched. A defect's structure is a minimum from a search about one site. It needn't be the lowest there, nor its charge the stable one. The cell has one defect for about 100 O, and a uniform background cancels any charge. Its O are matched to the perfect film's by the least movement, which also names any vacant site, and a distance from the defect is from the nearest of that site and its H. The O K edge is the absorption of X-rays by one O's 1s electron, in the dipole approximation, as the mean of three polarisations. The cell is made self-consistent, without spin, with a whole 1s electron or half of one taken from that O and from the cell, in the meta-GGA r²SCAN or LAK. With that density held, the empty levels are found at four special k-points. A line's energy is its level, plus the cost in total energy of the whole hole in the same functional, plus one constant for each method, which puts crystalline ZnO's highest peak at 537.6 eV, the median of seven published spectra, which span 1.1 eV. Lines are Gaussians, 1 eV wide at half height, and there are no vibrations or excitations of a second electron. Everything is for 528 to 548 eV. The edge is where the cross-section first reaches 0.25 Mb, the mean energy is weighted by it, and a peak is a maximum that stands out by 3% of the highest. An initial-state shift is the depth of r²SCAN's 1s level with no hole, less the mean in the perfect cell. For that, the levels of the half of the atoms that lie furthest from the defect are aligned with the perfect cell's. The O is the hydroxyl's, or at a vacancy the one within 4 Å whose level the vacancy changes most, up or down. It's compared with the O at the same site of the perfect film. A film's spectrum would be the mean over all its O. In, Ga and Zn count as bonded to O within 2.65, 2.35 and 2.5 Å, and to H within 2.45, 2.2 and 2.25, and H to O within 1.3. At three sites in r²SCAN with a whole hole, a 3×3×3 mesh in place of the four k-points changed the cross-section by 1% on average, and moved the edge and peaks by at most 0.1 eV, though a faint peak can come or go. No larger cell was tried, and no second code has repeated a spectrum. Six measured peaks of crystalline β-Ga₂O₃, In₂O₃ and Mg(OH)₂ were compared with our nearest ones. On the scale that we had fixed beforehand, from the highest peaks of ZnO and MgO, r²SCAN's with a whole hole were 1.0 eV off on average, or 30% of the peaks' spacing, which misses our bar of 15%. That matched different peaks of MgO, so after seeing the spectra we set the scale here on ZnO alone. On it the miss is 0.5 eV (15%) with a whole hole in either functional, which is no fresh test. Half a hole does as well on the oxides, but gives no separate first peak in the hydroxide. The heights weren't checked, and we found no measured spectrum of a film like these or of a defect. Sites with no such form, which can be most of them, give no value. Two sites that lead to one form count once, and a quantity is over those that have it in all its methods. The methods share their atoms, so they can agree on a difference that is only the sample's scatter."], "members": [{"member": "In:Ga:Zn = 1:0:0, cooled at 30 K/ps", "note": "Over 29 values, with a standard error of about 0.04. In 10, the form leaves a lasting rearrangement of the film. In 1, the form relaxes to another structure in HSE06. In 2, the form lies over another that a wider search found at its site.", "r²SCAN, whole hole": -0.05, "r²SCAN, half a hole": -0.12, "LAK, whole hole": -0.08}, {"member": "In:Ga:Zn = 5:0:1, cooled at 30 K/ps", "note": "Over 34 values, with a standard error of about 0.06. In 8, the form lies over another that a wider search found at its site. In 7, the form leaves a lasting rearrangement of the film. In 1, the form relaxes to another structure in HSE06.", "r²SCAN, whole hole": -0.07, "r²SCAN, half a hole": -0.13, "LAK, whole hole": -0.09}, {"member": "In:Ga:Zn = 2:0:1, cooled at 30 K/ps", "note": "Over 35 values, with a standard error of about 0.04. In 11, the form lies over another that a wider search found at its site. In 13, the form leaves a lasting rearrangement of the film. In 1, the form relaxes to another structure in HSE06.", "r²SCAN, whole hole": -0.13, "r²SCAN, half a hole": -0.19, "LAK, whole hole": -0.16}, {"member": "In:Ga:Zn = 1:0:1, cooled at 10 K/ps", "note": "Over 32 values, with a standard error of about 0.05. In 11, the form leaves a lasting rearrangement of the film. In 6, the form lies over another that a wider search found at its site. In 3, the form relaxes to another structure in HSE06.", "r²SCAN, whole hole": -0.05, "r²SCAN, half a hole": -0.11, "LAK, whole hole": -0.07}, {"member": "In:Ga:Zn = 1:0:2, cooled at 10 K/ps", "note": "Over 31 values, with a standard error of about 0.04. In 13, the form leaves a lasting rearrangement of the film. In 1, the form relaxes to another structure in HSE06. In 5, the form lies over another that a wider search found at its site.", "r²SCAN, whole hole": -0.16, "r²SCAN, half a hole": -0.2, "LAK, whole hole": -0.18}, {"member": "In:Ga:Zn = 1:0:3, cooled at 30 K/ps", "note": "Over 34 values, with a standard error of about 0.05. In 11, the form leaves a lasting rearrangement of the film. In 8, the form lies over another that a wider search found at its site.", "r²SCAN, whole hole": -0.06, "r²SCAN, half a hole": -0.12, "LAK, whole hole": -0.07}, {"member": "In:Ga:Zn = 1:0:5, cooled at 30 K/ps", "note": "Over 25 values, with a standard error of about 0.05. In 9, the form leaves a lasting rearrangement of the film. In 2, the form lies over another that a wider search found at its site. In 1, the form relaxes to another structure in HSE06.", "r²SCAN, whole hole": -0.12, "r²SCAN, half a hole": -0.16, "LAK, whole hole": -0.13}], "agreement": {"margin": 0.08, "all methods": {"on_each_member's_sign": {"agree": 3, "disagree": 0, "too_close_to_tell": 4}, "on_each_pair's_order": {"agree": 1, "disagree": 0, "too_close_to_tell": 20}}, "r²SCAN, half a hole against r²SCAN, whole hole": {"on_each_member's_sign": {"agree": 3, "disagree": 0, "too_close_to_tell": 4}, "on_each_pair's_order": {"agree": 1, "disagree": 0, "too_close_to_tell": 20}, "mean_difference": -0.0557, "mean_absolute_difference_as_percent_of_the_mean_size": 60.9, "mean_absolute_difference_in_changes_between_members_as_percent_of_their_mean_size": null}, "LAK, whole hole against r²SCAN, whole hole": {"on_each_member's_sign": {"agree": 3, "disagree": 0, "too_close_to_tell": 4}, "on_each_pair's_order": {"agree": 4, "disagree": 0, "too_close_to_tell": 17}, "mean_difference": -0.02, "mean_absolute_difference_as_percent_of_the_mean_size": 21.9, "mean_absolute_difference_in_changes_between_members_as_percent_of_their_mean_size": null}}}, {"quantity": "the mean over a film of the change from the perfect film in the mean energy of the most changed O within 4 Å at charge 0, in eV", "methods_and_checks": ["Plane-wave PAW DFT in VASP 6.6.1, with the potentials In_d, Ga_d_GW, Zn, O and H, at 450 eV, in a periodic amorphous cell of about 72 metal atoms, made self-consistent at the one k-point (¼, ¼, ¼). Each run begins with a rough one in PBEsol, which in a charged cell gives a BRMIX warning, as it starts from neutral atoms. Every run is a single point at a structure that r²SCAN relaxed in our DFT code, in a cell that a learned potential had quenched. A defect's structure is a minimum from a search about one site. It needn't be the lowest there, nor its charge the stable one. The cell has one defect for about 100 O, and a uniform background cancels any charge. Its O are matched to the perfect film's by the least movement, which also names any vacant site, and a distance from the defect is from the nearest of that site and its H. The O K edge is the absorption of X-rays by one O's 1s electron, in the dipole approximation, as the mean of three polarisations. The cell is made self-consistent, without spin, with a whole 1s electron or half of one taken from that O and from the cell, in the meta-GGA r²SCAN or LAK. With that density held, the empty levels are found at four special k-points. A line's energy is its level, plus the cost in total energy of the whole hole in the same functional, plus one constant for each method, which puts crystalline ZnO's highest peak at 537.6 eV, the median of seven published spectra, which span 1.1 eV. Lines are Gaussians, 1 eV wide at half height, and there are no vibrations or excitations of a second electron. Everything is for 528 to 548 eV. The edge is where the cross-section first reaches 0.25 Mb, the mean energy is weighted by it, and a peak is a maximum that stands out by 3% of the highest. An initial-state shift is the depth of r²SCAN's 1s level with no hole, less the mean in the perfect cell. For that, the levels of the half of the atoms that lie furthest from the defect are aligned with the perfect cell's. The O is the hydroxyl's, or at a vacancy the one within 4 Å whose level the vacancy changes most, up or down. It's compared with the O at the same site of the perfect film. A film's spectrum would be the mean over all its O. In, Ga and Zn count as bonded to O within 2.65, 2.35 and 2.5 Å, and to H within 2.45, 2.2 and 2.25, and H to O within 1.3. At three sites in r²SCAN with a whole hole, a 3×3×3 mesh in place of the four k-points changed the cross-section by 1% on average, and moved the edge and peaks by at most 0.1 eV, though a faint peak can come or go. No larger cell was tried, and no second code has repeated a spectrum. Six measured peaks of crystalline β-Ga₂O₃, In₂O₃ and Mg(OH)₂ were compared with our nearest ones. On the scale that we had fixed beforehand, from the highest peaks of ZnO and MgO, r²SCAN's with a whole hole were 1.0 eV off on average, or 30% of the peaks' spacing, which misses our bar of 15%. That matched different peaks of MgO, so after seeing the spectra we set the scale here on ZnO alone. On it the miss is 0.5 eV (15%) with a whole hole in either functional, which is no fresh test. Half a hole does as well on the oxides, but gives no separate first peak in the hydroxide. The heights weren't checked, and we found no measured spectrum of a film like these or of a defect. Sites with no such form, which can be most of them, give no value. Two sites that lead to one form count once, and a quantity is over those that have it in all its methods. The methods share their atoms, so they can agree on a difference that is only the sample's scatter."], "members": [{"member": "In:Ga:Zn = 1:0:0, cooled at 30 K/ps", "note": "Over 21 values, with a standard error of about 0.05. In 15, the form is shallow in r²SCAN, and may ionise in a larger cell. In 5, the form relaxes to another structure in HSE06. In 4, the form leaves a lasting rearrangement of the film.", "r²SCAN, whole hole": -0.04, "r²SCAN, half a hole": -0.17, "LAK, whole hole": -0.04}, {"member": "In:Ga:Zn = 5:0:1, cooled at 30 K/ps", "note": "Over 21 values, with a standard error of about 0.06. In 2, the form relaxes to another structure in HSE06. In 12, the form is shallow in r²SCAN, and may ionise in a larger cell. In 2, the form leaves a lasting rearrangement of the film.", "r²SCAN, whole hole": -0.02, "r²SCAN, half a hole": -0.11, "LAK, whole hole": -0.02}, {"member": "In:Ga:Zn = 2:0:1, cooled at 30 K/ps", "note": "Over 23 values, with a standard error of about 0.03. In 9, the form is shallow in r²SCAN, and may ionise in a larger cell. In 7, the form leaves a lasting rearrangement of the film. In 2, the form relaxes to another structure in HSE06.", "r²SCAN, whole hole": -0.09, "r²SCAN, half a hole": -0.2, "LAK, whole hole": -0.1}, {"member": "In:Ga:Zn = 1:0:1, cooled at 10 K/ps", "note": "Over 25 values, with a standard error of about 0.03. In 6, the form is shallow in r²SCAN, and may ionise in a larger cell. In 2, the form leaves a lasting rearrangement of the film. In 1, the form relaxes to another structure in HSE06.", "r²SCAN, whole hole": -0.05, "r²SCAN, half a hole": -0.14, "LAK, whole hole": -0.04}, {"member": "In:Ga:Zn = 1:0:2, cooled at 10 K/ps", "note": "Over 26 values, with a standard error of about 0.03. In 8, the form is shallow in r²SCAN, and may ionise in a larger cell. In 5, the form leaves a lasting rearrangement of the film. In 2, the form relaxes to another structure in HSE06. In 1, the form lies over another that a wider search found at its site.", "r²SCAN, whole hole": 0.01, "r²SCAN, half a hole": -0.07, "LAK, whole hole": 0.01}, {"member": "In:Ga:Zn = 1:0:3, cooled at 30 K/ps", "note": "Over 27 values, with a standard error of about 0.03. In 15, the form is shallow in r²SCAN, and may ionise in a larger cell. In 1, the form relaxes to another structure in HSE06. In 7, the form leaves a lasting rearrangement of the film.", "r²SCAN, whole hole": -0.04, "r²SCAN, half a hole": -0.13, "LAK, whole hole": -0.03}, {"member": "In:Ga:Zn = 1:0:5, cooled at 30 K/ps", "note": "Over 24 values, with a standard error of about 0.05. In 10, the form is shallow in r²SCAN, and may ionise in a larger cell. In 3, the form leaves a lasting rearrangement of the film.", "r²SCAN, whole hole": -0.05, "r²SCAN, half a hole": -0.12, "LAK, whole hole": -0.05}], "agreement": {"margin": 0.08, "all methods": {"on_each_member's_sign": {"agree": 1, "disagree": 0, "too_close_to_tell": 6}, "on_each_pair's_order": {"agree": 1, "disagree": 0, "too_close_to_tell": 20}}, "r²SCAN, half a hole against r²SCAN, whole hole": {"on_each_member's_sign": {"agree": 1, "disagree": 0, "too_close_to_tell": 6}, "on_each_pair's_order": {"agree": 1, "disagree": 0, "too_close_to_tell": 20}, "mean_difference": -0.0943, "mean_absolute_difference_as_percent_of_the_mean_size": null, "mean_absolute_difference_in_changes_between_members_as_percent_of_their_mean_size": null}, "LAK, whole hole against r²SCAN, whole hole": {"on_each_member's_sign": {"agree": 1, "disagree": 0, "too_close_to_tell": 6}, "on_each_pair's_order": {"agree": 1, "disagree": 0, "too_close_to_tell": 20}, "mean_difference": 0.00143, "mean_absolute_difference_as_percent_of_the_mean_size": null, "mean_absolute_difference_in_changes_between_members_as_percent_of_their_mean_size": null}}}, {"quantity": "the mean over a film of the edge of the most changed O within 4 Å at charge +2, in eV", "methods_and_checks": ["Plane-wave PAW DFT in VASP 6.6.1, with the potentials In_d, Ga_d_GW, Zn, O and H, at 450 eV, in a periodic amorphous cell of about 72 metal atoms, made self-consistent at the one k-point (¼, ¼, ¼). Each run begins with a rough one in PBEsol, which in a charged cell gives a BRMIX warning, as it starts from neutral atoms. Every run is a single point at a structure that r²SCAN relaxed in our DFT code, in a cell that a learned potential had quenched. A defect's structure is a minimum from a search about one site. It needn't be the lowest there, nor its charge the stable one. The cell has one defect for about 100 O, and a uniform background cancels any charge. Its O are matched to the perfect film's by the least movement, which also names any vacant site, and a distance from the defect is from the nearest of that site and its H. The O K edge is the absorption of X-rays by one O's 1s electron, in the dipole approximation, as the mean of three polarisations. The cell is made self-consistent, without spin, with a whole 1s electron or half of one taken from that O and from the cell, in the meta-GGA r²SCAN or LAK. With that density held, the empty levels are found at four special k-points. A line's energy is its level, plus the cost in total energy of the whole hole in the same functional, plus one constant for each method, which puts crystalline ZnO's highest peak at 537.6 eV, the median of seven published spectra, which span 1.1 eV. Lines are Gaussians, 1 eV wide at half height, and there are no vibrations or excitations of a second electron. Everything is for 528 to 548 eV. The edge is where the cross-section first reaches 0.25 Mb, the mean energy is weighted by it, and a peak is a maximum that stands out by 3% of the highest. An initial-state shift is the depth of r²SCAN's 1s level with no hole, less the mean in the perfect cell. For that, the levels of the half of the atoms that lie furthest from the defect are aligned with the perfect cell's. The O is the hydroxyl's, or at a vacancy the one within 4 Å whose level the vacancy changes most, up or down. It's compared with the O at the same site of the perfect film. A film's spectrum would be the mean over all its O. In, Ga and Zn count as bonded to O within 2.65, 2.35 and 2.5 Å, and to H within 2.45, 2.2 and 2.25, and H to O within 1.3. At three sites in r²SCAN with a whole hole, a 3×3×3 mesh in place of the four k-points changed the cross-section by 1% on average, and moved the edge and peaks by at most 0.1 eV, though a faint peak can come or go. No larger cell was tried, and no second code has repeated a spectrum. Six measured peaks of crystalline β-Ga₂O₃, In₂O₃ and Mg(OH)₂ were compared with our nearest ones. On the scale that we had fixed beforehand, from the highest peaks of ZnO and MgO, r²SCAN's with a whole hole were 1.0 eV off on average, or 30% of the peaks' spacing, which misses our bar of 15%. That matched different peaks of MgO, so after seeing the spectra we set the scale here on ZnO alone. On it the miss is 0.5 eV (15%) with a whole hole in either functional, which is no fresh test. Half a hole does as well on the oxides, but gives no separate first peak in the hydroxide. The heights weren't checked, and we found no measured spectrum of a film like these or of a defect. Sites with no such form, which can be most of them, give no value. Two sites that lead to one form count once, and a quantity is over those that have it in all its methods. The methods share their atoms, so they can agree on a difference that is only the sample's scatter."], "members": [{"member": "In:Ga:Zn = 1:0:0, cooled at 30 K/ps", "note": "Over 29 values, with a standard error of about 0.07. In 10, the form leaves a lasting rearrangement of the film. In 1, the form relaxes to another structure in HSE06. In 2, the form lies over another that a wider search found at its site.", "r²SCAN, whole hole": 531.21, "r²SCAN, half a hole": 531.05, "LAK, whole hole": 531.13}, {"member": "In:Ga:Zn = 5:0:1, cooled at 30 K/ps", "note": "Over 34 values, with a standard error of about 0.06. In 8, the form lies over another that a wider search found at its site. In 7, the form leaves a lasting rearrangement of the film. In 1, the form relaxes to another structure in HSE06.", "r²SCAN, whole hole": 531.22, "r²SCAN, half a hole": 531.03, "LAK, whole hole": 531.12}, {"member": "In:Ga:Zn = 2:0:1, cooled at 30 K/ps", "note": "Over 35 values, with a standard error of about 0.05. In 11, the form lies over another that a wider search found at its site. In 13, the form leaves a lasting rearrangement of the film. In 1, the form relaxes to another structure in HSE06.", "r²SCAN, whole hole": 531.26, "r²SCAN, half a hole": 531.05, "LAK, whole hole": 531.17}, {"member": "In:Ga:Zn = 1:0:1, cooled at 10 K/ps", "note": "Over 32 values, with a standard error of about 0.07. In 11, the form leaves a lasting rearrangement of the film. In 6, the form lies over another that a wider search found at its site. In 3, the form relaxes to another structure in HSE06.", "r²SCAN, whole hole": 531.38, "r²SCAN, half a hole": 531.19, "LAK, whole hole": 531.27}, {"member": "In:Ga:Zn = 1:0:2, cooled at 10 K/ps", "note": "Over 31 values, with a standard error of about 0.07. In 13, the form leaves a lasting rearrangement of the film. In 1, the form relaxes to another structure in HSE06. In 5, the form lies over another that a wider search found at its site.", "r²SCAN, whole hole": 531.48, "r²SCAN, half a hole": 531.25, "LAK, whole hole": 531.37}, {"member": "In:Ga:Zn = 1:0:3, cooled at 30 K/ps", "note": "Over 34 values, with a standard error of about 0.05. In 11, the form leaves a lasting rearrangement of the film. In 8, the form lies over another that a wider search found at its site.", "r²SCAN, whole hole": 531.58, "r²SCAN, half a hole": 531.37, "LAK, whole hole": 531.47}, {"member": "In:Ga:Zn = 1:0:5, cooled at 30 K/ps", "note": "Over 25 values, with a standard error of about 0.09. In 9, the form leaves a lasting rearrangement of the film. In 2, the form lies over another that a wider search found at its site. In 1, the form relaxes to another structure in HSE06.", "r²SCAN, whole hole": 531.74, "r²SCAN, half a hole": 531.49, "LAK, whole hole": 531.64}], "agreement": {"margin": 0.12, "all methods": {"on_each_member's_sign": {"agree": 7, "disagree": 0}, "on_each_pair's_order": {"agree": 14, "disagree": 0, "too_close_to_tell": 7}}, "r²SCAN, half a hole against r²SCAN, whole hole": {"on_each_member's_sign": {"agree": 7, "disagree": 0}, "on_each_pair's_order": {"agree": 14, "disagree": 0, "too_close_to_tell": 7}, "mean_difference": -0.206, "mean_absolute_difference_as_percent_of_the_mean_size": 0.0, "mean_absolute_difference_in_changes_between_members_as_percent_of_their_mean_size": 14.6}, "LAK, whole hole against r²SCAN, whole hole": {"on_each_member's_sign": {"agree": 7, "disagree": 0}, "on_each_pair's_order": {"agree": 15, "disagree": 0, "too_close_to_tell": 6}, "mean_difference": -0.1, "mean_absolute_difference_as_percent_of_the_mean_size": 0.0, "mean_absolute_difference_in_changes_between_members_as_percent_of_their_mean_size": 5.5}}}, {"quantity": "the mean over a film of the edge of the most changed O within 4 Å at charge 0, in eV", "methods_and_checks": ["Plane-wave PAW DFT in VASP 6.6.1, with the potentials In_d, Ga_d_GW, Zn, O and H, at 450 eV, in a periodic amorphous cell of about 72 metal atoms, made self-consistent at the one k-point (¼, ¼, ¼). Each run begins with a rough one in PBEsol, which in a charged cell gives a BRMIX warning, as it starts from neutral atoms. Every run is a single point at a structure that r²SCAN relaxed in our DFT code, in a cell that a learned potential had quenched. A defect's structure is a minimum from a search about one site. It needn't be the lowest there, nor its charge the stable one. The cell has one defect for about 100 O, and a uniform background cancels any charge. Its O are matched to the perfect film's by the least movement, which also names any vacant site, and a distance from the defect is from the nearest of that site and its H. The O K edge is the absorption of X-rays by one O's 1s electron, in the dipole approximation, as the mean of three polarisations. The cell is made self-consistent, without spin, with a whole 1s electron or half of one taken from that O and from the cell, in the meta-GGA r²SCAN or LAK. With that density held, the empty levels are found at four special k-points. A line's energy is its level, plus the cost in total energy of the whole hole in the same functional, plus one constant for each method, which puts crystalline ZnO's highest peak at 537.6 eV, the median of seven published spectra, which span 1.1 eV. Lines are Gaussians, 1 eV wide at half height, and there are no vibrations or excitations of a second electron. Everything is for 528 to 548 eV. The edge is where the cross-section first reaches 0.25 Mb, the mean energy is weighted by it, and a peak is a maximum that stands out by 3% of the highest. An initial-state shift is the depth of r²SCAN's 1s level with no hole, less the mean in the perfect cell. For that, the levels of the half of the atoms that lie furthest from the defect are aligned with the perfect cell's. The O is the hydroxyl's, or at a vacancy the one within 4 Å whose level the vacancy changes most, up or down. It's compared with the O at the same site of the perfect film. A film's spectrum would be the mean over all its O. In, Ga and Zn count as bonded to O within 2.65, 2.35 and 2.5 Å, and to H within 2.45, 2.2 and 2.25, and H to O within 1.3. At three sites in r²SCAN with a whole hole, a 3×3×3 mesh in place of the four k-points changed the cross-section by 1% on average, and moved the edge and peaks by at most 0.1 eV, though a faint peak can come or go. No larger cell was tried, and no second code has repeated a spectrum. Six measured peaks of crystalline β-Ga₂O₃, In₂O₃ and Mg(OH)₂ were compared with our nearest ones. On the scale that we had fixed beforehand, from the highest peaks of ZnO and MgO, r²SCAN's with a whole hole were 1.0 eV off on average, or 30% of the peaks' spacing, which misses our bar of 15%. That matched different peaks of MgO, so after seeing the spectra we set the scale here on ZnO alone. On it the miss is 0.5 eV (15%) with a whole hole in either functional, which is no fresh test. Half a hole does as well on the oxides, but gives no separate first peak in the hydroxide. The heights weren't checked, and we found no measured spectrum of a film like these or of a defect. Sites with no such form, which can be most of them, give no value. Two sites that lead to one form count once, and a quantity is over those that have it in all its methods. The methods share their atoms, so they can agree on a difference that is only the sample's scatter."], "members": [{"member": "In:Ga:Zn = 1:0:0, cooled at 30 K/ps", "note": "Over 21 values, with a standard error of about 0.07. In 15, the form is shallow in r²SCAN, and may ionise in a larger cell. In 5, the form relaxes to another structure in HSE06. In 4, the form leaves a lasting rearrangement of the film.", "r²SCAN, whole hole": 531.09, "r²SCAN, half a hole": 530.84, "LAK, whole hole": 531.03}, {"member": "In:Ga:Zn = 5:0:1, cooled at 30 K/ps", "note": "Over 21 values, with a standard error of about 0.07. In 2, the form relaxes to another structure in HSE06. In 12, the form is shallow in r²SCAN, and may ionise in a larger cell. In 2, the form leaves a lasting rearrangement of the film.", "r²SCAN, whole hole": 531.34, "r²SCAN, half a hole": 531.11, "LAK, whole hole": 531.29}, {"member": "In:Ga:Zn = 2:0:1, cooled at 30 K/ps", "note": "Over 23 values, with a standard error of about 0.10. In 9, the form is shallow in r²SCAN, and may ionise in a larger cell. In 7, the form leaves a lasting rearrangement of the film. In 2, the form relaxes to another structure in HSE06.", "r²SCAN, whole hole": 531.11, "r²SCAN, half a hole": 530.84, "LAK, whole hole": 531.06}, {"member": "In:Ga:Zn = 1:0:1, cooled at 10 K/ps", "note": "Over 25 values, with a standard error of about 0.08. In 6, the form is shallow in r²SCAN, and may ionise in a larger cell. In 2, the form leaves a lasting rearrangement of the film. In 1, the form relaxes to another structure in HSE06.", "r²SCAN, whole hole": 531.47, "r²SCAN, half a hole": 531.2, "LAK, whole hole": 531.41}, {"member": "In:Ga:Zn = 1:0:2, cooled at 10 K/ps", "note": "Over 26 values, with a standard error of about 0.07. In 8, the form is shallow in r²SCAN, and may ionise in a larger cell. In 5, the form leaves a lasting rearrangement of the film. In 2, the form relaxes to another structure in HSE06. In 1, the form lies over another that a wider search found at its site.", "r²SCAN, whole hole": 531.48, "r²SCAN, half a hole": 531.22, "LAK, whole hole": 531.4}, {"member": "In:Ga:Zn = 1:0:3, cooled at 30 K/ps", "note": "Over 27 values, with a standard error of about 0.07. In 15, the form is shallow in r²SCAN, and may ionise in a larger cell. In 1, the form relaxes to another structure in HSE06. In 7, the form leaves a lasting rearrangement of the film.", "r²SCAN, whole hole": 531.61, "r²SCAN, half a hole": 531.35, "LAK, whole hole": 531.54}, {"member": "In:Ga:Zn = 1:0:5, cooled at 30 K/ps", "note": "Over 24 values, with a standard error of about 0.09. In 10, the form is shallow in r²SCAN, and may ionise in a larger cell. In 3, the form leaves a lasting rearrangement of the film.", "r²SCAN, whole hole": 531.57, "r²SCAN, half a hole": 531.27, "LAK, whole hole": 531.49}], "agreement": {"margin": 0.14, "all methods": {"on_each_member's_sign": {"agree": 7, "disagree": 0}, "on_each_pair's_order": {"agree": 12, "disagree": 0, "too_close_to_tell": 9}}, "r²SCAN, half a hole against r²SCAN, whole hole": {"on_each_member's_sign": {"agree": 7, "disagree": 0}, "on_each_pair's_order": {"agree": 12, "disagree": 0, "too_close_to_tell": 9}, "mean_difference": -0.263, "mean_absolute_difference_as_percent_of_the_mean_size": 0.0, "mean_absolute_difference_in_changes_between_members_as_percent_of_their_mean_size": 9.9}, "LAK, whole hole against r²SCAN, whole hole": {"on_each_member's_sign": {"agree": 7, "disagree": 0}, "on_each_pair's_order": {"agree": 12, "disagree": 0, "too_close_to_tell": 9}, "mean_difference": -0.0643, "mean_absolute_difference_as_percent_of_the_mean_size": 0.0, "mean_absolute_difference_in_changes_between_members_as_percent_of_their_mean_size": 6.1}}}, {"quantity": "the mean over a film of the mean energy of the most changed O within 4 Å at charge +2, in eV", "methods_and_checks": ["Plane-wave PAW DFT in VASP 6.6.1, with the potentials In_d, Ga_d_GW, Zn, O and H, at 450 eV, in a periodic amorphous cell of about 72 metal atoms, made self-consistent at the one k-point (¼, ¼, ¼). Each run begins with a rough one in PBEsol, which in a charged cell gives a BRMIX warning, as it starts from neutral atoms. Every run is a single point at a structure that r²SCAN relaxed in our DFT code, in a cell that a learned potential had quenched. A defect's structure is a minimum from a search about one site. It needn't be the lowest there, nor its charge the stable one. The cell has one defect for about 100 O, and a uniform background cancels any charge. Its O are matched to the perfect film's by the least movement, which also names any vacant site, and a distance from the defect is from the nearest of that site and its H. The O K edge is the absorption of X-rays by one O's 1s electron, in the dipole approximation, as the mean of three polarisations. The cell is made self-consistent, without spin, with a whole 1s electron or half of one taken from that O and from the cell, in the meta-GGA r²SCAN or LAK. With that density held, the empty levels are found at four special k-points. A line's energy is its level, plus the cost in total energy of the whole hole in the same functional, plus one constant for each method, which puts crystalline ZnO's highest peak at 537.6 eV, the median of seven published spectra, which span 1.1 eV. Lines are Gaussians, 1 eV wide at half height, and there are no vibrations or excitations of a second electron. Everything is for 528 to 548 eV. The edge is where the cross-section first reaches 0.25 Mb, the mean energy is weighted by it, and a peak is a maximum that stands out by 3% of the highest. An initial-state shift is the depth of r²SCAN's 1s level with no hole, less the mean in the perfect cell. For that, the levels of the half of the atoms that lie furthest from the defect are aligned with the perfect cell's. The O is the hydroxyl's, or at a vacancy the one within 4 Å whose level the vacancy changes most, up or down. It's compared with the O at the same site of the perfect film. A film's spectrum would be the mean over all its O. In, Ga and Zn count as bonded to O within 2.65, 2.35 and 2.5 Å, and to H within 2.45, 2.2 and 2.25, and H to O within 1.3. At three sites in r²SCAN with a whole hole, a 3×3×3 mesh in place of the four k-points changed the cross-section by 1% on average, and moved the edge and peaks by at most 0.1 eV, though a faint peak can come or go. No larger cell was tried, and no second code has repeated a spectrum. Six measured peaks of crystalline β-Ga₂O₃, In₂O₃ and Mg(OH)₂ were compared with our nearest ones. On the scale that we had fixed beforehand, from the highest peaks of ZnO and MgO, r²SCAN's with a whole hole were 1.0 eV off on average, or 30% of the peaks' spacing, which misses our bar of 15%. That matched different peaks of MgO, so after seeing the spectra we set the scale here on ZnO alone. On it the miss is 0.5 eV (15%) with a whole hole in either functional, which is no fresh test. Half a hole does as well on the oxides, but gives no separate first peak in the hydroxide. The heights weren't checked, and we found no measured spectrum of a film like these or of a defect. Sites with no such form, which can be most of them, give no value. Two sites that lead to one form count once, and a quantity is over those that have it in all its methods. The methods share their atoms, so they can agree on a difference that is only the sample's scatter."], "members": [{"member": "In:Ga:Zn = 1:0:0, cooled at 30 K/ps", "note": "Over 29 values, with a standard error of about 0.04. In 10, the form leaves a lasting rearrangement of the film. In 1, the form relaxes to another structure in HSE06. In 2, the form lies over another that a wider search found at its site.", "r²SCAN, whole hole": 538.16, "r²SCAN, half a hole": 538.21, "LAK, whole hole": 538.12}, {"member": "In:Ga:Zn = 5:0:1, cooled at 30 K/ps", "note": "Over 34 values, with a standard error of about 0.04. In 8, the form lies over another that a wider search found at its site. In 7, the form leaves a lasting rearrangement of the film. In 1, the form relaxes to another structure in HSE06.", "r²SCAN, whole hole": 538.18, "r²SCAN, half a hole": 538.23, "LAK, whole hole": 538.15}, {"member": "In:Ga:Zn = 2:0:1, cooled at 30 K/ps", "note": "Over 35 values, with a standard error of about 0.03. In 11, the form lies over another that a wider search found at its site. In 13, the form leaves a lasting rearrangement of the film. In 1, the form relaxes to another structure in HSE06.", "r²SCAN, whole hole": 538.2, "r²SCAN, half a hole": 538.27, "LAK, whole hole": 538.17}, {"member": "In:Ga:Zn = 1:0:1, cooled at 10 K/ps", "note": "Over 32 values, with a standard error of about 0.05. In 11, the form leaves a lasting rearrangement of the film. In 6, the form lies over another that a wider search found at its site. In 3, the form relaxes to another structure in HSE06.", "r²SCAN, whole hole": 538.29, "r²SCAN, half a hole": 538.38, "LAK, whole hole": 538.25}, {"member": "In:Ga:Zn = 1:0:2, cooled at 10 K/ps", "note": "Over 31 values, with a standard error of about 0.04. In 13, the form leaves a lasting rearrangement of the film. In 1, the form relaxes to another structure in HSE06. In 5, the form lies over another that a wider search found at its site.", "r²SCAN, whole hole": 538.37, "r²SCAN, half a hole": 538.48, "LAK, whole hole": 538.32}, {"member": "In:Ga:Zn = 1:0:3, cooled at 30 K/ps", "note": "Over 34 values, with a standard error of about 0.06. In 11, the form leaves a lasting rearrangement of the film. In 8, the form lies over another that a wider search found at its site.", "r²SCAN, whole hole": 538.46, "r²SCAN, half a hole": 538.57, "LAK, whole hole": 538.4}, {"member": "In:Ga:Zn = 1:0:5, cooled at 30 K/ps", "note": "Over 25 values, with a standard error of about 0.05. In 9, the form leaves a lasting rearrangement of the film. In 2, the form lies over another that a wider search found at its site. In 1, the form relaxes to another structure in HSE06.", "r²SCAN, whole hole": 538.5, "r²SCAN, half a hole": 538.65, "LAK, whole hole": 538.44}], "agreement": {"margin": 0.08, "all methods": {"on_each_member's_sign": {"agree": 7, "disagree": 0}, "on_each_pair's_order": {"agree": 14, "disagree": 0, "too_close_to_tell": 7}}, "r²SCAN, half a hole against r²SCAN, whole hole": {"on_each_member's_sign": {"agree": 7, "disagree": 0}, "on_each_pair's_order": {"agree": 16, "disagree": 0, "too_close_to_tell": 5}, "mean_difference": 0.09, "mean_absolute_difference_as_percent_of_the_mean_size": 0.0, "mean_absolute_difference_in_changes_between_members_as_percent_of_their_mean_size": 26.3}, "LAK, whole hole against r²SCAN, whole hole": {"on_each_member's_sign": {"agree": 7, "disagree": 0}, "on_each_pair's_order": {"agree": 14, "disagree": 0, "too_close_to_tell": 7}, "mean_difference": -0.0443, "mean_absolute_difference_as_percent_of_the_mean_size": 0.0, "mean_absolute_difference_in_changes_between_members_as_percent_of_their_mean_size": 9.1}}}, {"quantity": "the mean over a film of the mean energy of the most changed O within 4 Å at charge 0, in eV", "methods_and_checks": ["Plane-wave PAW DFT in VASP 6.6.1, with the potentials In_d, Ga_d_GW, Zn, O and H, at 450 eV, in a periodic amorphous cell of about 72 metal atoms, made self-consistent at the one k-point (¼, ¼, ¼). Each run begins with a rough one in PBEsol, which in a charged cell gives a BRMIX warning, as it starts from neutral atoms. Every run is a single point at a structure that r²SCAN relaxed in our DFT code, in a cell that a learned potential had quenched. A defect's structure is a minimum from a search about one site. It needn't be the lowest there, nor its charge the stable one. The cell has one defect for about 100 O, and a uniform background cancels any charge. Its O are matched to the perfect film's by the least movement, which also names any vacant site, and a distance from the defect is from the nearest of that site and its H. The O K edge is the absorption of X-rays by one O's 1s electron, in the dipole approximation, as the mean of three polarisations. The cell is made self-consistent, without spin, with a whole 1s electron or half of one taken from that O and from the cell, in the meta-GGA r²SCAN or LAK. With that density held, the empty levels are found at four special k-points. A line's energy is its level, plus the cost in total energy of the whole hole in the same functional, plus one constant for each method, which puts crystalline ZnO's highest peak at 537.6 eV, the median of seven published spectra, which span 1.1 eV. Lines are Gaussians, 1 eV wide at half height, and there are no vibrations or excitations of a second electron. Everything is for 528 to 548 eV. The edge is where the cross-section first reaches 0.25 Mb, the mean energy is weighted by it, and a peak is a maximum that stands out by 3% of the highest. An initial-state shift is the depth of r²SCAN's 1s level with no hole, less the mean in the perfect cell. For that, the levels of the half of the atoms that lie furthest from the defect are aligned with the perfect cell's. The O is the hydroxyl's, or at a vacancy the one within 4 Å whose level the vacancy changes most, up or down. It's compared with the O at the same site of the perfect film. A film's spectrum would be the mean over all its O. In, Ga and Zn count as bonded to O within 2.65, 2.35 and 2.5 Å, and to H within 2.45, 2.2 and 2.25, and H to O within 1.3. At three sites in r²SCAN with a whole hole, a 3×3×3 mesh in place of the four k-points changed the cross-section by 1% on average, and moved the edge and peaks by at most 0.1 eV, though a faint peak can come or go. No larger cell was tried, and no second code has repeated a spectrum. Six measured peaks of crystalline β-Ga₂O₃, In₂O₃ and Mg(OH)₂ were compared with our nearest ones. On the scale that we had fixed beforehand, from the highest peaks of ZnO and MgO, r²SCAN's with a whole hole were 1.0 eV off on average, or 30% of the peaks' spacing, which misses our bar of 15%. That matched different peaks of MgO, so after seeing the spectra we set the scale here on ZnO alone. On it the miss is 0.5 eV (15%) with a whole hole in either functional, which is no fresh test. Half a hole does as well on the oxides, but gives no separate first peak in the hydroxide. The heights weren't checked, and we found no measured spectrum of a film like these or of a defect. Sites with no such form, which can be most of them, give no value. Two sites that lead to one form count once, and a quantity is over those that have it in all its methods. The methods share their atoms, so they can agree on a difference that is only the sample's scatter."], "members": [{"member": "In:Ga:Zn = 1:0:0, cooled at 30 K/ps", "note": "Over 21 values, with a standard error of about 0.06. In 15, the form is shallow in r²SCAN, and may ionise in a larger cell. In 5, the form relaxes to another structure in HSE06. In 4, the form leaves a lasting rearrangement of the film.", "r²SCAN, whole hole": 538.14, "r²SCAN, half a hole": 538.14, "LAK, whole hole": 538.14}, {"member": "In:Ga:Zn = 5:0:1, cooled at 30 K/ps", "note": "Over 21 values, with a standard error of about 0.06. In 2, the form relaxes to another structure in HSE06. In 12, the form is shallow in r²SCAN, and may ionise in a larger cell. In 2, the form leaves a lasting rearrangement of the film.", "r²SCAN, whole hole": 538.28, "r²SCAN, half a hole": 538.3, "LAK, whole hole": 538.25}, {"member": "In:Ga:Zn = 2:0:1, cooled at 30 K/ps", "note": "Over 23 values, with a standard error of about 0.04. In 9, the form is shallow in r²SCAN, and may ionise in a larger cell. In 7, the form leaves a lasting rearrangement of the film. In 2, the form relaxes to another structure in HSE06.", "r²SCAN, whole hole": 538.12, "r²SCAN, half a hole": 538.12, "LAK, whole hole": 538.1}, {"member": "In:Ga:Zn = 1:0:1, cooled at 10 K/ps", "note": "Over 25 values, with a standard error of about 0.05. In 6, the form is shallow in r²SCAN, and may ionise in a larger cell. In 2, the form leaves a lasting rearrangement of the film. In 1, the form relaxes to another structure in HSE06.", "r²SCAN, whole hole": 538.38, "r²SCAN, half a hole": 538.44, "LAK, whole hole": 538.35}, {"member": "In:Ga:Zn = 1:0:2, cooled at 10 K/ps", "note": "Over 26 values, with a standard error of about 0.04. In 8, the form is shallow in r²SCAN, and may ionise in a larger cell. In 5, the form leaves a lasting rearrangement of the film. In 2, the form relaxes to another structure in HSE06. In 1, the form lies over another that a wider search found at its site.", "r²SCAN, whole hole": 538.47, "r²SCAN, half a hole": 538.56, "LAK, whole hole": 538.42}, {"member": "In:Ga:Zn = 1:0:3, cooled at 30 K/ps", "note": "Over 27 values, with a standard error of about 0.06. In 15, the form is shallow in r²SCAN, and may ionise in a larger cell. In 1, the form relaxes to another structure in HSE06. In 7, the form leaves a lasting rearrangement of the film.", "r²SCAN, whole hole": 538.5, "r²SCAN, half a hole": 538.6, "LAK, whole hole": 538.46}, {"member": "In:Ga:Zn = 1:0:5, cooled at 30 K/ps", "note": "Over 24 values, with a standard error of about 0.05. In 10, the form is shallow in r²SCAN, and may ionise in a larger cell. In 3, the form leaves a lasting rearrangement of the film.", "r²SCAN, whole hole": 538.48, "r²SCAN, half a hole": 538.59, "LAK, whole hole": 538.43}], "agreement": {"margin": 0.08, "all methods": {"on_each_member's_sign": {"agree": 7, "disagree": 0}, "on_each_pair's_order": {"agree": 15, "disagree": 0, "too_close_to_tell": 6}}, "r²SCAN, half a hole against r²SCAN, whole hole": {"on_each_member's_sign": {"agree": 7, "disagree": 0}, "on_each_pair's_order": {"agree": 17, "disagree": 0, "too_close_to_tell": 4}, "mean_difference": 0.0543, "mean_absolute_difference_as_percent_of_the_mean_size": 0.0, "mean_absolute_difference_in_changes_between_members_as_percent_of_their_mean_size": 29.9}, "LAK, whole hole against r²SCAN, whole hole": {"on_each_member's_sign": {"agree": 7, "disagree": 0}, "on_each_pair's_order": {"agree": 15, "disagree": 0, "too_close_to_tell": 6}, "mean_difference": -0.0314, "mean_absolute_difference_as_percent_of_the_mean_size": 0.0, "mean_absolute_difference_in_changes_between_members_as_percent_of_their_mean_size": 10.9}}}]}